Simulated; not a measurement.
{"formula": "K2Ca2IrO6", "space_group": "C2/m", "property": "band gap", "method": {"name": "HSE06, without phonons or spin–orbit coupling", "program": "dft", "known_error": "In our one test on a magnet of a 4d or 5d metal HSE06's gap was about 2 eV wider than the measured one, and in 44 magnetic insulators of 3d metals it missed by 0.7 eV on average."}, "notes": ["Whether the gap is direct is judged in the zone of the magnetic cell, which is twice as large as the crystal's primitive cell and folds its bands.", "Spin–orbit coupling, which is left out, may change this gap.", "The remaining notes are on the crystal's structure and ground state.", "The magnetic orders were compared without spin–orbit coupling, which is strong on Ir, and can change which is lowest.", "r²SCAN can choose the wrong magnetic order, or give one to a crystal that really has none."], "values": {"band_gap_eV": 2.44, "gap_type": "indirect, but nearly direct", "least_direct_gap_eV": 2.45, "band_gap_with_spin_orbit_eV": null}, "structure": {"cell": {"a": 5.801, "b": 9.75, "c": 6.47, "beta": 107.09}, "sites": [["K", "4g", 0, 0.1699, 0], ["Ca", "4h", 0, 0.3366, 0.5], ["Ir", "2c", 0, 0, 0.5], ["O", "4i", 0.2194, 0, 0.3216], ["O", "8j", 0.1985, 0.1445, 0.6758]], "relaxed_in": "r²SCAN", "starting_structure": "a calculated one from the Alexandria database"}, "ground_state": {"method": "r²SCAN", "program": "dft", "energy_above_hull_meV_per_atom": 7, "band_gap_eV": 1.21, "band_gap_with_spin_orbit_eV": 0.99, "magnetic_order": "antiferromagnetic"}, "notes_on_the_results": {"notes": ["HSE06 with spin–orbit coupling isn't set up here for magnets. The change that the coupling makes in r²SCAN would leave a gap of 2.22 eV, but what it does to this partly filled shell there needn't hold in HSE06."]}, "run_times": {"this_property": ["HSE06 single point with band energies (22 atoms, 30 k-points, bands at 7 k-points, spin-polarised): 72 s on 16 vCPUs (AMD EPYC)."]}}